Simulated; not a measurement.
{"formula": "Sr4Sn3O10", "space_group": "I4/mmm", "property": "surface energy and band edges", "of": {"face": "(0 0 1)", "termination": "O, with Sr at 0.26 Å beneath it as cut"}, "method": {"name": "r²SCAN on a slab, with HSE06 for the band edges that are marked so", "program": "dft", "known_error": "In our tests on ten faces, ionisation energies were on average 0.4 eV off in HSE06 and 0.8 in r²SCAN, and up to 1.1 and 1.7 too low (MgO), and seven faces' affinities 0.3 and 0.4 eV off on average, and up to 0.9 and 1.2; the surface energy is untested."}, "notes": ["The cut breaks 12.1 Sr–O (2.41 Å) bonds per nm², for the two new faces together.", "The slab is bare and stoichiometric. A learned potential (PET-OMat) chose its cut and starting positions, from which r²SCAN relaxed it, with its middle held. A reconstruction may have been missed.", "The values leave out spin–orbit coupling.", "The remaining notes are on the crystal's structure and ground state.", "The gap in r²SCAN is typically 20 to 30% too narrow, by our tests."], "values": {"surface_energy_J_per_m2": 0.86, "ionisation_energy_eV": 4.74, "electron_affinity_eV": 2.07, "ionisation_energy_hse06_eV": 5.48, "electron_affinity_hse06_eV": 1.86, "gap_at_face_eV": 2.67, "tensile_surface_stress_averaged_over_directions_N_per_m": 1.3, "outer_atoms_move_out_from_slab_middle_A": {"O": -0.01}}, "structure": {"cell": {"a": 4.063, "c": 28.78}, "sites": [["Sr", "4e", 0, 0, 0.2963], ["Sr", "4e", 0, 0, 0.4304], ["Sn", "2a", 0, 0, 0], ["Sn", "4e", 0, 0, 0.1416], ["O", "4c", 0, 0.5, 0], ["O", "4e", 0, 0, 0.0706], ["O", "4e", 0, 0, 0.2126], ["O", "8g", 0, 0.5, 0.14]], "relaxed_in": "r²SCAN", "starting_structure": "a calculated one from the Open Quantum Materials Database", "slab": {"atoms": 34, "thickness_A": 28.8, "surface_cell": {"a": 4.06, "b": 4.06, "gamma": 90.0}}}, "ground_state": {"method": "r²SCAN", "program": "dft", "energy_above_hull_meV_per_atom": 20, "magnetic_order": "none"}, "run_times": {"this_property": ["The learned potential PET-OMat, first guess at the structure, which DFT may not use (17 atoms): 7 s on 4 vCPUs (Intel Xeon).", "The learned potential PET-OMat, screening and relaxations of candidate slabs, 4 runs: from 58 s (at most 128 atoms, 1 face) to 6.2 min (at most 128 atoms, 13 faces) on 16 vCPUs, summing to 12 min.", "r²SCAN relaxation in a fixed cell (17 atoms, 16 k-points, cell with vacuum, 4 steps): 12 s on 4 vCPUs (AMD EPYC).", "r²SCAN relaxation in a fixed cell, 6 runs (cell with vacuum): from 10 s (34 atoms, 16 k-points, 2 steps) to 8.3 min (153 atoms, 18 k-points, 9 steps) on 16 vCPUs (AMD EPYC), summing to 15 min.", "r²SCAN single point, 5 runs: from 5 s (17 atoms, 9 k-points, cell with vacuum) to 17 s (34 atoms, 25 k-points, cell with vacuum) on 4 vCPUs (AMD EPYC), summing to 51 s.", "r²SCAN single point, 7 runs: from 21 s (102 atoms, 3 k-points, cell with vacuum) to 4.5 min (153 atoms, 28 k-points, cell with vacuum) on 16 vCPUs (AMD EPYC), summing to 11 min.", "r²SCAN single point with band energies, 2 runs (cell with vacuum): 16 s (34 atoms, 25 k-points, bands at 23 k-points) and 2.8 min (153 atoms, 5 k-points, bands at 15 k-points) on 16 vCPUs (AMD EPYC).", "r²SCAN single point with band energies, 2 runs (17 atoms, bands at 1 k-point): 6 s (49 k-points) and 6 s (25 k-points) on 4 vCPUs (AMD EPYC).", "HSE06 single point with band energies (17 atoms, 49 k-points, bands at 1 k-point): 21 s on 16 vCPUs (AMD EPYC).", "HSE06 single point (17 atoms, 9 k-points, cell with vacuum): 25 s on 16 vCPUs (AMD EPYC).", "HSE06 single point (102 atoms, 3 k-points, cell with vacuum): 15 min on 32 vCPUs (AMD EPYC).", "HSE06 single point, unfinished (102 atoms, 5 k-points, cell with vacuum): 5.0 h on 32 vCPUs (AMD EPYC).", "Together these used 179 vCPU-hours.", "These runs were for 3 cuts of its faces together."]}}